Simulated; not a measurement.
{"formula": "Nb3Mo2Ru", "space_group": "P4/mmm", "property": "orbital make-up of the electronic states", "method": {"name": "r²SCAN, with Löwdin's projections of the states", "program": "our DFT code", "known_error": "In our tests on 61 crystals, our DFT code and VASP agreed within 0.05 eV on a centre and 1 point on a share nine times in ten, but another choice of orbitals often changes a share by 10 to 60% of itself, and typically moves a centre by 0.1 eV, or by 0.3 for an early metal's d and 0.7 for a metal's p."}, "notes": ["Our DFT code projects the states on free atoms' orbitals, made orthogonal by Löwdin's method, and our own script averages over energy, so counts and shares are approximate.", "A shell's centre is the mean energy of the middle 80% of its filled states, over all its element's atoms, and its marks are the means around their 10% and 90% points. Its count includes its share of the bonds, so a formally empty shell has one too.", "Energies are from the Fermi level, and states are counted down to −12 eV, or −17 for Nb 4d and Mo 4d. A shell may have gaps between its marks, so its centre is a mean and needn't be a level. Weight in a distant band can pull a mark far out, and the centre too.", "Densities of states are of both spins, and are converged to about 5%, except beside narrow peaks and in dips. Those at the Fermi level are averaged over about 0.1 eV, so beside a steep edge they take in its tail.", "The rest of the states lies in shells that aren't named, such as most elements' outer s, or in no orbital, as between the atoms. Most metals' empty p shells aren't projected on, so their neighbours' counts and shares take in part of that weight."], "caution": "The crystal's structure or ground state is in some doubt; see the notes after the results.", "structure": {"cell": {"a": 3.199, "c": 9.619}, "sites": [["Nb", "1a", 0, 0, 0], ["Nb", "2g", 0, 0, 0.3327], ["Mo", "2h", 0.5, 0.5, 0.1696], ["Ru", "1d", 0.5, 0.5, 0.5]], "relaxed_in": "r²SCAN", "starting_structure": "a guess, made by putting other elements into a known structure and scaling its cell"}, "values": {"filled_shells": {"Nb 4d": {"electrons_per_atom": 4.1, "centre_eV": -2.54, "lower_mark_eV": -4.3, "upper_mark_eV": -0.8}, "Mo 4d": {"electrons_per_atom": 5.3, "centre_eV": -2.17, "lower_mark_eV": -4.0, "upper_mark_eV": -0.6}, "Ru 4d": {"electrons_per_atom": 7.3, "centre_eV": -3.05, "lower_mark_eV": -4.5, "upper_mark_eV": -1.2}}, "states_at_the_fermi_level_per_eV_per_atom": 0.75, "mean_states_per_eV_per_atom_in_ranges_from_the_fermi_level": {"−1.5 to 0 eV": 0.97, "−0.3 to 0 eV": 0.68, "0 to 0.3 eV": 0.53, "0 to 1.5 eV": 0.8}, "shares_at_the_fermi_level_percent": {"Mo 4d": 45, "Nb 4d": 29, "Ru 4d": 15, "the rest": 12}, "states_at_the_fermi_level_per_eV_per_atom_of_its_element": {"Nb 4d": 0.43, "Mo 4d": 1.0, "Ru 4d": 0.65}}, "ground_state": {"method": "r²SCAN", "program": "our DFT code", "energy_above_hull_meV_per_atom": 23, "magnetic_order": "none"}, "notes_on_the_results": {"notes": ["Within 1.5 eV of the Fermi level the density of states, per eV and atom and averaged over about 0.1 eV, is highest (1.43) at the lower end of that range. Within 1.5 eV of the Fermi level it is lowest (0.39) at +0.35 eV.", "The remaining notes are on the crystal's structure and ground state.", "Another structure of this formula, one from Alexandria in space group Cmmm, lies 20 meV per atom below the crystal."]}, "run_times": {"this_property": ["Our DFT code, r²SCAN single point with density of states (6 atoms, 484 k-points, 3,087-point k-mesh for the density of states): 58 s on 4 vCPUs (Intel Xeon)."]}}